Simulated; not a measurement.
{"formula": "BiSbTeSe2", "space_group": "R3m", "property": "the electronic permittivity and Born charges in a chosen functional, on the same structure", "method": {"name": "the electrons' response, starting from the crystal as relaxed in r²SCAN+rVV10", "program": "our DFT code", "settings": {"functional": "hse06"}, "as_run": ["Our DFT code calculated the response to a field by perturbation theory in HSE06, on the structure from r²SCAN+rVV10."], "in_general": "Perturbation theory in the chosen functional, with no U, gives the electrons' response to a uniform field, with local fields and exchange and correlation. The structure and magnetic order stay the ground state's, so a difference between functionals is the electrons' alone. Against about 20 crystals' measurements, the mean permittivity in PBEsol was typically 10% high, in r²SCAN 4% high and in HSE06 2% off, more at narrow gaps. Our DFT code, or in a repeat VASP, gives the permittivity and the Born charges, and our own scripts impose the crystal's symmetry and the charges' sum rule, and take square roots for the indices.", "caveats": ["The real crystal has Bi and Sb mixed on one site, and Te and Se on another. This is an ordered model of it, with one element in each plane."]}, "notes": ["Our DFT code calculated the response to a field by perturbation theory in HSE06, on the structure from r²SCAN+rVV10."], "caution": "Some of these results are doubtful; see the notes after them.", "structure": {"cell": {"a": 4.174, "c": 29.811}, "sites": [["Bi", "3a", 0, 0, 0], ["Sb", "3a", 0, 0, 0.2084], ["Te", "3a", 0, 0, 0.817], ["Se", "3a", 0, 0, 0.3854], ["Se", "3a", 0, 0, 0.6035]], "relaxed_in": "r²SCAN+rVV10", "starting_structure": "a calculated one, made by putting other elements into a structure from the Materials Project or the Crystallography Open Database and relaxing it with the learned potential PET-OMat"}, "values": {"electronic_permittivity_in_HSE06": null, "refractive_index_in_HSE06": null, "birefringence_in_HSE06": null}, "notes_on_the_results": {"notes": ["This tool's values are printed only as calculated, and are too unsure to count as results. The response to a field didn't converge with the k-points of our usual mesh, and no finer one was run.", "Electronic permittivity ε∞, with the ions held: 19.18 in the plane of a and b and 11.04 along c, with a mean of 16.47. Well below the gap and above the vibrations, the mean gives a refractive index of 4.058, and the birefringence is 1.057, with the lower index for a field along c.", "Born charges in e, as means over directions: Bi +6.15 (principal values +3.08, +7.68 and +7.68), Sb +5.49 (principal values +2.60, +6.93 and +6.93), Te −2.40 (principal values −3.47, −3.47 and −0.26), Se1 −3.87 (principal values −4.93, −4.93 and −1.75), Se2 −5.37 (principal values −6.21, −6.21 and −3.67)."]}, "run_times": {"this_calculation": ["Our DFT code, HSE06 single point (5 atoms, 64 k-points): 19 s on 16 vCPUs (Intel Xeon).", "Our DFT code, HSE06 DFPT permittivity and Born charges with their ground state (5 atoms, 64 k-points): 7.2 min on 16 vCPUs (AMD EPYC).", "Together these used 2.0 vCPU-hours."]}}